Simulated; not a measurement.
{"film": "amorphous Ga–Zn oxide (Ga:Zn = 5:1)", "defect": "an oxygen vacancy", "method": "Plane-wave PAW DFT in VASP 6.6.1, with the potentials In_d, Ga_d_GW, Zn, O and H, at 450 eV, in a periodic amorphous cell of about 72 metal atoms, made self-consistent at the one k-point (¼, ¼, ¼). Each run begins with a rough one in PBEsol, which in a charged cell gives a BRMIX warning, as it starts from neutral atoms. Every run is a single point at a structure that r²SCAN relaxed in our DFT code, in a cell that a learned potential had quenched. A defect's structure is a minimum from a search about one site. It needn't be the lowest there, nor its charge the stable one. The cell has one defect for about 100 O, and a uniform background cancels any charge. Its O are matched to the perfect film's by the least movement, which also names any vacant site, and a distance from the defect is from the nearest of that site and its H. r²SCAN and LAK are meta-GGAs, and HSE06 is a screened hybrid. A hyperfine coupling, as ESR or ENDOR sees it, is between the cell's one unpaired electron and a nucleus, with the atoms at rest, scalar relativity and no spin–orbit coupling. It has an isotropic (Fermi contact) part and a dipolar one, and its principal values include both. The core's polarisation is included for O, and left out for the metals. The nuclear g-factors are 5.586 for ¹H, −0.758 for ¹⁷O, 1.231 for ¹¹⁵In, 1.344 for ⁶⁹Ga and 0.350 for ⁶⁷Zn, from PySCF's table. An atom's spin is that within its own sphere, so the atoms' spins add up to less than one, and H's small sphere holds only about 37% of a neutral H atom's. The spread is the share of the atoms over which the spin lies, by the participation ratio of their spins' sizes. The pattern's standard deviation is that in field of all the ESR lines together, resolved splittings included, from the couplings of all the cell's In, Ga and H, taken as those isotopes, over all directions, at a g of 2 and in a much greater field. It isn't one line's width, and where one nucleus gives most of it, ESR may see separate lines. In, Ga and Zn count as bonded to O within 2.65, 2.35 and 2.5 Å, and to H within 2.45, 2.2 and 2.25, and H to O within 1.3.", "film's_making": "The film is modelled by 8 cubic, periodic and stoichiometric cells of 174 atoms, with no surface and no hydrogen of their own. A learned potential cooled each from a melt, at 10 K/ps from 1,900 to 700 K, at no pressure. r²SCAN relaxed the cells to zero pressure, though a cube keeps a shear stress of about 1 GPa, and aged them: it put a vacancy (neutral, and +2) or a proton at each O, or a hydride beside each metal atom, relaxed, undid that and relaxed again, and kept any form that was over 0.04 eV lower with no O–O or metal–metal bond. A wider search can still find lower ones. A sputtered or ALD film isn't made so, and its structure may differ.", "known_errors": "Such a form is almost never the stable one, and many sites have none. Of about 2,100, 99% lay over the mean of the two neighbouring charges in HSE06, and a neutral H atom by 1.7 to 3.2 eV. In eight small radicals in r²SCAN, each element's largest principal values were on average within 3% of those of PySCF with all electrons. In another, whose spin lies in a p orbital of O, r²SCAN's isotropic part there was 50% too large, and HSE06's 4%. At a Zn with spin in its d shell, the core's term that is left out can exceed the isotropic coupling. In six defects' cells in r²SCAN, four k-points moved the largest isotropic coupling by at most 3%, though in three the gap closed, so a larger cell, which wasn't tried, might not hold the electron so. LAK's and HSE06's values are at r²SCAN's structure, and would differ at their own. No second code has repeated a film.", "lab_check": "Against the largest principal values at ten nuclei, of interstitial Zn in ZnSe, H in CaF₂, muonium in MgO and the radicals ZnH, GaO and InO, HSE06's median miss was 5%, with eight within 30%, which passes our bars of 15% and three quarters. r²SCAN's was 5%, and LAK's 6%. But the only Ga and In among them, in GaO and InO, were 46 and 68% too small in HSE06, 30 and 44% in r²SCAN, and 10 and 12% in LAK. We found no measured coupling of a vacancy, or in a film.", "series": "Hyperfine couplings: oxygen vacancies in amorphous Ga–Zn oxide (Ga:Zn = 5:1)", "cell": {"name": "cell 7, site 93", "atoms_with_no_defect": "Ga60 Zn12 O102", "side_Å": 12.86, "film's_density_g/cm³": 5.2}, "charge": "+1", "metals_about_the_vacant_site_in_the_perfect_film": "Ga3", "atoms_within_4_Å_of_the_defect_or_described_below,_by_their_numbers_in_this_cell,_xyz_in_Å": "the vacant site: 0.00 0.00 0.00; O 129: -1.62 0.27 -0.02; Ga 8: -0.59 -0.77 -1.35; Ga 11: 1.60 -0.49 0.43; Ga 46: -0.72 1.45 0.98; O 143: 1.12 1.10 1.14; O 113: 0.55 -2.31 -1.16; O 100: -0.33 0.38 -2.81; O 119: 1.50 -1.82 1.71; O 82: -0.23 3.12 0.44; O 123: -2.25 -1.38 -1.76; Ga 44: 1.41 1.02 -2.71; O 128: -0.89 1.32 2.82; O 141: 1.90 2.24 -1.44; Zn 69: 0.41 -3.20 0.63; Ga 21: 1.67 2.84 0.41; O 91: 3.36 -0.31 -0.13; Ga 59: -3.40 -0.21 -0.67; O 84: 2.44 -0.53 -2.88; Ga 55: -1.67 -0.19 3.57; O 120: -2.66 -1.32 2.67; Ga 6: 0.69 -3.63 -2.51; Ga 36: 2.90 -2.06 2.88", "electrons": "one more than O²⁻, OH⁻, H⁻ and H₂ need", "spin's_spread": {"r²SCAN": 0.044, "LAK": 0.043, "HSE06": 0.04}, "atom_with_the_most_spin_in_its_sphere": {"r²SCAN": "Ga 11", "LAK": "Ga 11", "HSE06": "Ga 11"}, "nuclei,_which_are_any_H_and_the_atoms_with_the_most_spin_or_contact_density": [{"nucleus": "⁶⁹Ga of atom 11", "neighbours": "O at 1.81, 1.84 and 1.86 Å; nearest metal Ga at 2.84 Å", "from_the_defect_Å": 1.73, "in_the_perfect_film": "O at 1.79, 1.82, 1.85 and 1.87 Å; nearest metal Ga at 3.04 Å", "moved_from_there_Å": 0.6, "spin_in_s,_p_and_d": {"r²SCAN": "0.086 0.095 0.009", "LAK": "0.090 0.098 0.008", "HSE06": "0.090 0.100 0.011"}, "isotropic_coupling_MHz": {"r²SCAN": 1690, "LAK": 1746, "HSE06": 1736}, "principal_values_MHz": {"r²SCAN": [1627, 1628, 1815], "LAK": [1678, 1679, 1882], "HSE06": [1670, 1671, 1868]}}, {"nucleus": "¹⁷O of atom 113", "neighbours_(and_how_many_O_each_metal_has)": "Ga at 1.90 Å (4 O), Ga at 1.92 Å (4 O), Zn at 2.01 Å (4 O)", "from_the_defect_Å": 2.64, "in_the_perfect_film": "Ga at 1.85 Å (4 O), Ga at 1.87 Å (4 O), Zn at 2.00 Å (4 O)", "moved_from_there_Å": 0.12, "spin_in_s,_p_and_d": {"r²SCAN": "0.020 0.080 0.000", "LAK": "0.019 0.084 0.000", "HSE06": "0.021 0.076 0.000"}, "isotropic_coupling_MHz": {"r²SCAN": -184, "LAK": -183, "HSE06": -187}, "principal_values_MHz": {"r²SCAN": [-168, -168, -216], "LAK": [-167, -168, -213], "HSE06": [-170, -171, -219]}}, {"nucleus": "¹⁷O of atom 143", "neighbours_(and_how_many_O_each_metal_has)": "Ga at 1.81 Å (3 O), Ga at 1.88 Å (4 O), Ga at 1.97 Å (5 O)", "from_the_defect_Å": 1.94, "in_the_perfect_film": "Ga at 1.79 Å (4 O), Ga at 1.99 Å (5 O), Ga at 1.99 Å (6 O)", "moved_from_there_Å": 0.81, "spin_in_s,_p_and_d": {"r²SCAN": "0.005 0.079 0.000", "LAK": "0.005 0.081 0.000", "HSE06": "0.005 0.076 0.000"}, "isotropic_coupling_MHz": {"r²SCAN": -43.6, "LAK": -47.3, "HSE06": -42.1}, "principal_values_MHz": {"r²SCAN": [-27.1, -27.5, -76.1], "LAK": [-31.6, -31.9, -78.5], "HSE06": [-25.8, -26.4, -74.0]}}, {"nucleus": "⁶⁹Ga of atom 8", "neighbours": "O at 1.82, 1.87, 1.92 and 1.98 Å; nearest metal Ga at 2.84 Å", "from_the_defect_Å": 1.67, "in_the_perfect_film": "O at 1.80, 1.85, 1.85 and 1.85 Å; nearest metal Ga at 2.96 Å", "moved_from_there_Å": 0.23, "spin_in_s,_p_and_d": {"r²SCAN": "0.031 0.030 0.013", "LAK": "0.029 0.029 0.012", "HSE06": "0.031 0.032 0.014"}, "isotropic_coupling_MHz": {"r²SCAN": 602, "LAK": 564, "HSE06": 590}, "principal_values_MHz": {"r²SCAN": [575, 577, 654], "LAK": [535, 536, 621], "HSE06": [562, 564, 644]}}, {"nucleus": "⁶⁹Ga of atom 6", "neighbours": "O at 1.80, 1.83, 1.88 and 1.90 Å; nearest metal Ga at 3.06 Å", "from_the_defect_Å": 4.47, "in_the_perfect_film": "O at 1.80, 1.83, 1.86 and 1.87 Å; nearest metal Ga at 3.11 Å", "moved_from_there_Å": 0.12, "spin_in_s,_p_and_d": {"r²SCAN": "0.010 0.010 0.002", "LAK": "0.009 0.010 0.002", "HSE06": "0.009 0.011 0.002"}, "isotropic_coupling_MHz": {"r²SCAN": 193, "LAK": 175, "HSE06": 168}, "principal_values_MHz": {"r²SCAN": [185, 185, 208], "LAK": [167, 168, 191], "HSE06": [160, 160, 183]}}, {"nucleus": "⁶⁹Ga of atom 36", "neighbours": "O at 1.85, 1.85, 1.86 and 1.87 Å; nearest metal Ga at 2.75 Å", "from_the_defect_Å": 4.58, "in_the_perfect_film": "O at 1.84, 1.85, 1.86 and 1.86 Å; nearest metal Ga at 2.75 Å", "moved_from_there_Å": 0.08, "spin_in_s,_p_and_d": {"r²SCAN": "0.004 0.003 0.000", "LAK": "0.004 0.003 0.000", "HSE06": "0.004 0.003 0.000"}, "isotropic_coupling_MHz": {"r²SCAN": 87.2, "LAK": 77.9, "HSE06": 74.7}, "principal_values_MHz": {"r²SCAN": [84.7, 84.9, 92.0], "LAK": [75.3, 75.4, 82.9], "HSE06": [72.2, 72.4, 79.5]}}], "ESR_pattern's_standard_deviation_mT": {"whole": {"r²SCAN": 72.3, "LAK": 73.9, "HSE06": 73.8}, "without_the_nucleus_that_adds_most": {"r²SCAN": 25.7, "LAK": 24.0, "HSE06": 24.9}}, "run_times": ["r²SCAN single point with spin, and hyperfine couplings, in VASP (173 atoms): 1,660 s on 16 vCPUs (Intel Xeon).", "LAK single point with spin, and hyperfine couplings, in VASP (173 atoms): 2,213 s on 16 vCPUs (AMD EPYC).", "HSE06 single point with spin, and hyperfine couplings, in VASP (173 atoms): 3,882 s on 32 vCPUs (AMD EPYC)."]}